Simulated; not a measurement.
{"formula": "CoPt3O6", "space_group": "Cmmm", "property": "dielectric response", "method": {"name": "r²SCAN+U (U = 2.3 eV on Co) finite displacements for the vibrations and the Born charges, by forces and Berry phases, and PBEsol+U (U = 3.32 eV on Co) perturbation theory for the electronic permittivity, at 0 K, in its magnetic order", "program": "dft", "known_error": "In our tests on magnetic insulators, nearly all with a U, PBEsol's electronic permittivity on its own structures was typically 17% above the measured one (17 crystals, whose mean errors ran from 5 to 40%), and in CrN, where it stood in as it does here, both permittivities were about 35% above those of one measured film."}, "notes": ["The indices and the reflectance, at normal incidence, hold well below the gap and above the vibrations, and the polarisability is by Clausius and Mossotti's relation. A single permittivity is a mean over directions, and the single index and the reflectance follow from the mean electronic permittivity. The principal indices are listed lowest first, and the birefringence is their spread.", "Tensors have x along a and y in the plane of a and b, and a Born tensor is that of the atom at its site's listed position, with a row for each direction of the field. An element's sites are numbered in the structure's order.", "The listed frequencies are harmonic, at Γ and transverse, with each degenerate set given once. Stability away from Γ wasn't calculated.", "The values leave out spin–orbit coupling.", "The remaining notes are on the crystal's structure and ground state.", "In our tests on oxides, the gap in r²SCAN with a U missed measured ones by 0.5 eV on average, and was about as often too wide as too narrow.", "r²SCAN+U can choose the wrong magnetic order, or give one to a crystal that really has none."], "caution": "Some of these results are doubtful; see the notes after them.", "values": {"static_permittivity": 17.1, "electronic_permittivity": 13.4, "ionic_permittivity": 3.71, "refractive_index": 3.66, "principal_refractive_indices": [3.266, 3.331, 4.289], "birefringence": 1.023, "reflectance_below_the_gap": 0.326, "electronic_polarisability_Å3_per_formula_unit": 21.5, "static_permittivity_tensor": [[14.0, 0, 0], [0, 14.5, 0], [0, 0, 22.8]], "electronic_permittivity_tensor": [[10.7, 0, 0], [0, 11.1, 0], [0, 0, 18.4]], "born_charges_e": [{"site": "Co", "mean": 2.32, "tensor": [[1.92, 0, 0], [0, 3.17, 0], [0, 0, 1.88]]}, {"site": "Pt1", "mean": 0.42, "tensor": [[1.84, 0, 0], [0, 0.73, 0], [0, 0, -1.31]]}, {"site": "Pt2", "mean": 2.97, "tensor": [[2.11, 1.54, 0], [1.04, 1.51, 0], [0, 0, 5.29]]}, {"site": "O1", "mean": -1.6, "tensor": [[-2.67, 0, 0], [0, -1.38, 0], [0, 0, -0.75]]}, {"site": "O2", "mean": -1.37, "tensor": [[-0.66, 0.42, 0], [0.4, -1.04, 0], [0, 0, -2.41]]}], "infrared_active_frequencies_cm-1": [111, 138, 139, 166, 177, 208, 221, 243, 436, 438, 528, 539, 627, 635, 704, 732], "permittivity_that_each_adds": [0.67, 0.63, 0.76, 0.0, 0.0, 0.02, 0.17, 0.07, 0.03, 0.12, 0.08, 0.13, 0.34, 0.59, 0.09, 0.02], "other_optical_frequencies_cm-1": [134, 311, 321, 373, 490, 547, 559, 626, 630, 708, 737], "highest_polar_longitudinal_frequency_cm-1": 734}, "structure": {"cell": {"a": 7.067, "b": 9.928, "c": 3.187}, "sites": [["Co", "2a", 0, 0, 0], ["Pt", "2b", 0.5, 0, 0], ["Pt", "4f", 0.25, 0.25, 0.5], ["O", "4j", 0, 0.1482, 0.5], ["O", "8p", 0.2133, 0.3725, 0]], "relaxed_in": "r²SCAN+U (U = 2.3 eV on Co)", "starting_structure": "a calculated one from the Materials Project"}, "ground_state": {"method": "r²SCAN+U", "program": "dft", "energy_above_hull_meV_per_atom": 0, "magnetic_order": "antiferromagnetic"}, "notes_on_the_results": {"notes": ["Perturbation theory here doesn't take r²SCAN with spin, so the electronic permittivity is PBEsol+U's, on the same structure. HSE06 gave no electronic permittivity. The response to a field didn't converge with the k-points of our usual mesh, and no finer one was run. So PBEsol stood in for HSE06, with a U of 3.32 eV on Co. In our tests PBEsol+U's value was 8 to 34% above HSE06's in seven magnets, and 81% in one with a narrow gap, so it doesn't compare well with another crystal's in HSE06.", "Of the 3.71 that the ions add to the mean permittivity, 0.76 comes from the vibration at 139 cm⁻¹ (kinetic energy 84% Pt and 13% Co), 0.67 from that at 111 cm⁻¹ (81% Co and 18% Pt) and 0.63 from that at 138 cm⁻¹ (61% Pt and 35% Co). The polar vibrations' mean frequency, weighted by what each adds and taken over inverse squares, is 166 cm⁻¹.", "The lowest optical vibration's kinetic energy is 81% Co and 18% Pt, and the highest one's 100% O.", "With so narrow a gap the electronic permittivity can be far off.", "The structure's symmetry forbids piezoelectricity.", "For comparison, the crystal was relaxed again and calculated wholly in PBEsol, with a U of 3.32 eV on Co. Its volume there is 1.2% smaller. That gives a mean electronic permittivity of 13.18 and a static one of 16.6, with the lowest vibration at 113 cm⁻¹. That relaxation, and any run in PBEsol with phonons or Berry phases, count in this record's times, but not in its values."]}, "run_times": {"this_property": ["r²SCAN+U finite-difference Γ-point phonons with their ground state (20 atoms, 192 k-points, spin-polarised): 28 min on 16 vCPUs (AMD EPYC).", "r²SCAN+U single point with Berry-phase polarisation, 14 runs (20 atoms, 6×6×6 k-mesh, spin-polarised): 2.0 to 5.0 min each on 16 vCPUs, summing to 44 min.", "HSE06 single point (20 atoms, 45 k-points, spin-polarised): 3.3 min on 16 vCPUs (AMD EPYC).", "HSE06 DFPT permittivity and Born charges with their ground state (20 atoms, 45 k-points, spin-polarised): 40 min on 32 vCPUs (AMD EPYC).", "PBEsol+U single point, 6 runs (20 atoms, spin-polarised): from 6 s (3×3×3 k-mesh, light settings) to 15 s (48 k-points) on 4 vCPUs (AMD EPYC), summing to 56 s.", "PBEsol+U single point, 3 runs (20 atoms, spin-polarised): from 11 s to 15 s (both of those: 192 k-points) on 16 vCPUs (AMD EPYC), summing to 40 s.", "PBEsol+U search for the lowest filling of the orbitals, 3 runs (20 atoms, 16 k-points, spin-polarised, light settings): 7 to 34 s each on 4 vCPUs (AMD EPYC), summing to 48 s.", "PBEsol+U single point with band energies, 4 runs (20 atoms, 192 k-points, spin-polarised): from 12 s (bands at 19 k-points) to 22 s (bands at 103 k-points) on 16 vCPUs (AMD EPYC), summing to 68 s.", "PBEsol+U DFPT permittivity and Born charges with their ground state (20 atoms, 192 k-points, 8×8×8 k-mesh for the field's response in a reduced basis, spin-polarised): 9.0 min on 32 vCPUs (AMD EPYC).", "PBEsol+U relaxation (20 atoms, 75 k-points, spin-polarised, 6 steps): 16 s on 16 vCPUs (AMD EPYC).", "PBEsol+U DFPT Γ-point phonons, permittivity and Born charges with their ground state (20 atoms, 192 k-points, 8×8×8 k-mesh for the field's response in a reduced basis, spin-polarised): 20 min on 32 vCPUs (AMD EPYC).", "Together these used 57 vCPU-hours."]}}